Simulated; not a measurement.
{"formula": "Na2LiIrO4", "space_group": "P2/m", "property": "relaxed structure and formation energy", "method": {"name": "r²SCAN", "program": "The DFT code, and the DFT code for spin–orbit coupling, in r²SCAN's locally collinear form", "known_error": "On oxides and halides in our tests, it missed measured formation enthalpies by 0.07 eV per atom and volumes by 1% on average. Its competing phases and elements may have used any of our builds. Put on one zero, their energies agreed within 0.13 meV per atom in nine of ten, but about one magnetic run in fifty ended in another state."}, "notes": ["A learned potential took the relaxation's first steps, and DFT finished it. No distortion of lower symmetry was looked for, except any that an order of spins or orbitals brings, so the crystal may be unstable against one.", "The values with spin–orbit coupling rest on a further run, with no atom moved and the spins started along c. All the others leave it out.", "The hull is built from a list of measured and predicted phases of these elements, in the same method. Most of those were relaxed by a learned potential and then loosely by DFT, which in a few left the potential's cell as it was.", "In our tests the cohesive energies of 22 transition metals missed by 0.4 eV per atom on average, and a compound carries its elements' errors in proportion.", "A label such as Na1 counts that element's sites, in the structure's order.", "The formation energy is relative to bcc Na, bcc Li, fcc Ir and O₂ molecules.", "Our list of phases has no other structure of this formula, so none was compared.", "Its gap is called direct or indirect in the zone of the magnetic cell, which is twice as large as the crystal's primitive cell and folds its bands.", "With spin–orbit coupling a gap in r²SCAN is usually too narrow, so it needn't be nearer the real one than the gap without.", "The magnetic orders were compared without spin–orbit coupling, which is strong on Ir, and can change which is lowest.", "r²SCAN can choose the wrong magnetic order, or give one to a crystal that really has none."], "caution": "Some of these results are doubtful; see the notes after them.", "values": {"formation_energy_eV_per_atom": -1.529, "energy_above_hull_meV_per_atom": 0, "cohesive_energy_eV_per_atom": 4.31, "band_gap_eV": 0.89, "gap_is_direct": false, "least_direct_gap_eV": 1.11, "density_g_per_cm3": 6.06, "volume_Å3_per_atom": 10.58, "magnetic_order": "antiferromagnetic", "kind_of_order_is_decided_in_this_method": true, "net_moment_μB_per_formula_unit": 0.0, "formation_energy_with_spin_orbit_eV_per_atom": -1.537, "band_gap_with_spin_orbit_eV": 0.69, "dimensions_of_bonding": 3, "is_polar": false, "nearest_neighbours_Å": {"Ir–O": 1.9, "Li–O": 2.07, "Na–O": 2.27}, "neighbours": {"Na1": "6 O at 2.41 Å [NaO₆ octahedron, angles 81 to 99°]", "Na2": "6 O (2 at 2.27 and 4 at 2.30 Å) [NaO₆ octahedron, angles 77 to 103°]", "Li": "6 O (2 at 2.07 and 4 at 2.16 Å) [LiO₆ octahedron, angles 81 to 99°]", "Ir": "6 O (2 at 1.90 and 4 at 2.04 Å) [IrO₆ octahedron, angles 79 to 101°]", "O1": "1 Ir at 1.90 Å, 2 Li at 2.16 Å and 3 Na (2 at 2.30 and 1 at 2.41 Å)", "O2": "2 Ir at 2.04 Å, 1 Li at 2.07 Å and 3 Na (1 at 2.27 and 2 at 2.41 Å)"}, "shortest_distances_of_other_pairs_Å": {"Na–Na": 3.03, "Li–Ir": 3.03, "Na–Li": 3.13, "Na–Ir": 3.13, "Li–Li": 3.14, "Ir–Ir": 3.14}, "lowest_mixture_of_other_formulas": [{"formula": "Na3IrO4", "space_group": "C2/m", "share_of_atoms": 0.667, "formation_energy_eV_per_atom": -1.464, "structure_is_from": "our own calculations"}, {"formula": "Li3IrO4", "space_group": "C2/m", "share_of_atoms": 0.333, "formation_energy_eV_per_atom": -1.658, "structure_is_from": "OQMD"}], "energy_above_that_mixture_meV_per_atom": 0}, "structure": {"cell": {"a": 5.176, "b": 3.139, "c": 5.478, "beta": 108.05}, "sites": [["Na", "1a", 0, 0, 0], ["Na", "1e", 0.5, 0.5, 0], ["Li", "1f", 0, 0.5, 0.5], ["Ir", "1g", 0.5, 0, 0.5], ["O", "2m", 0.2659, 0, 0.7076], ["O", "2n", 0.2815, 0.5, 0.301]], "relaxed_in": "r²SCAN", "before_relaxation": {"source": "a calculated one from the Alexandria database", "space_group": "P2/m", "cell": {"a": 5.268, "b": 3.184, "c": 5.561, "beta": 108.11}, "sites": [["Na", "1a", 0, 0, 0], ["Na", "1e", 0.5, 0.5, 0], ["Li", "1f", 0, 0.5, 0.5], ["Ir", "1g", 0.5, 0, 0.5], ["O", "2m", 0.2657, 0, 0.7065], ["O", "2n", 0.2833, 0.5, 0.3019]]}}, "notes_on_the_results": {"notes": ["Through its 6 O, Na1 shares edges with 6 Na, 4 Li and 2 Ir, and corners with 6 Ir. Through its 6 O, Na2 shares edges with 6 Na, 2 Li and 4 Ir, and corners with 6 Li. Through its 6 O, Li shares edges with 6 Na, 2 Li and 4 Ir, and corners with 6 Na. Through its 6 O, Ir shares edges with 6 Na, 4 Li and 2 Ir, and corners with 6 Na.", "The relaxed crystal is itself among the listed phases, one from Alexandria.", "Without a U, the gap in r²SCAN of a compound with moments on an open d shell can be several times too narrow.", "By the formula's charges, its Ir has four 5d electrons, and in an octahedron spin–orbit coupling usually leaves such an ion with no moment (J = 0). So the real crystal may well have no moments on Ir, and no order of them. In our tests K₂OsBr₆ and Ba₂YIrO₆ kept their moments even with the coupling, though both are really non-magnetic (Warzanowski et al., doi:10.1103/PhysRevB.108.125120, 2023; and Hammerath et al., arXiv:1707.06027, 2017).", "The two runs' gaps are 0.70 eV with the coupling and 0.90 eV without it, and the gap that is given adds that change to the ground state's own. The spins' common axis was held where it started, and another may be lower in energy.", "With spin–orbit coupling, Ir's spin density can point many ways within each atom, and r²SCAN has no unique form for that. The run with it takes the locally collinear form, which follows the spin's direction at each point. The gap and Ir's spin can depend strongly on that choice, and on the code. The projected form, which is the DFT code's default and takes only the spin along one axis, tends to give narrower gaps, and the multicollinear form wider ones. None is known to be the most accurate. We haven't tested this form's energies or densities of states against another code."]}, "run_times": {"relaxation_and_ground_state": ["The learned potential PET-MAD, first guess at the structure, which DFT may not use (8 atoms): 12 s on 4 vCPUs (AMD EPYC).", "r²SCAN single point, 13 runs: from 4 s (8 atoms, 140 k-points, light settings) to 19 s (8 atoms, 420 k-points, spin-polarised) on 4 vCPUs (AMD EPYC), summing to 1.9 min.", "r²SCAN single point, 2 runs (spin-polarised): 10 s (32 atoms, 32 k-points, light settings) and 10 s (16 atoms, 216 k-points) on 16 vCPUs (AMD EPYC).", "r²SCAN relaxation (8 atoms, 240 k-points, spin-polarised, 6 steps): 11 s on 16 vCPUs (AMD EPYC).", "r²SCAN single point with band energies, 3 runs (16 atoms, 216 k-points, spin-polarised): from 10 s (bands at 33 k-points) to 17 s (bands at 218 k-points) on 16 vCPUs (AMD EPYC), summing to 39 s.", "r²SCAN single point with band energies (16 atoms, 72 k-points, bands at 14 k-points, spin-polarised): 37 s on 4 vCPUs (Intel Xeon).", "r²SCAN+SOC single point with band energies (16 atoms, 72 k-points, bands at 14 k-points, with a search for the band edges over many further k-points): 3.2 min on 4 vCPUs (Intel Xeon).", "Together these used 43 vCPU-minutes."]}}